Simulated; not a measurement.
{"formula": "LiFePO4", "space_group": "Pnma", "property": "magnetic order and moments", "units": {"net spin moment": "μB per formula unit", "spin moment of Fe": "μB"}, "notes": ["An atom's calculated moment is the spin within a sphere whose radius is about 0.4 of its shortest bond. That isn't what is measured: in an ionic crystal it leaves out part of the ion's spin, a tenth in one test. So no difference from a measured moment is worked out.", "The measured volume is a single paper's, mostly at room temperature, and other papers' can differ from it by 1 or 2%.", "A ground state's magnetic order is among collinear orders.", "A ground state's net spin moment is of the spins alone.", "A ground state's spin moment of Fe is of the spin within an atomic sphere.", "A hybrid's magnetic order is among a few collinear orders from r²SCAN's search.", "The starting structure is a measured one from the Crystallography Open Database, with 28 atoms in the primitive cell.", "The ground states with a U are in r²SCAN+U (U = 2.5 eV on Fe) and PBE+U (U = 3.5 eV on Fe).", "Each ground state has the lowest of a few collinear magnetic orders, which needn't be the real crystal's.", "A method without structure_from relaxed the crystal itself. Its time sums all of its runs on this crystal, with any search of magnetic orders. A method with structure_from starts from that ground state, whose runs its time leaves out, and so does one with relaxed_again_from, which then relaxes the crystal by its own method. Runs on elements and free atoms, which many crystals share, are mostly left out too. Machines differ, so like runs' times can differ severalfold. K-points are counted before symmetry."], "caution": "Some of these results are doubtful; see the notes after them.", "calculated": {"the local density approximation": [{"method": "LDA", "program": "our DFT code", "qualified_as": {"net spin moment": "in its own antiferromagnetic order"}, "notes": ["The ground state's runs didn't search the filling of the open d or f shell, so a state of lower energy, perhaps with a gap, may have been missed."], "values": {"magnetic order": "antiferromagnetic", "net spin moment": 0.0, "spin moment of Fe": 3.22}, "vCPU_hours": 11, "longest_run": "Our DFT code, LDA relaxation (56 atoms, 75 k-points, spin-polarised, 6 steps): 16 min on 16 vCPUs (Intel Xeon)"}], "GGAs": [{"method": "AM05", "program": "VASP 6.6.1", "qualified_as": {"net spin moment": "in its own antiferromagnetic order"}, "values": {"magnetic order": "antiferromagnetic", "net spin moment": 0.0, "spin moment of Fe": 3.32}}, {"method": "BLYP", "program": "our DFT code", "qualified_as": {"net spin moment": "in its own antiferromagnetic order"}, "values": {"magnetic order": "antiferromagnetic", "net spin moment": 0.0, "spin moment of Fe": 3.31}, "vCPU_hours": 2.4, "longest_run": "Our DFT code, BLYP single point (28 atoms, 40 k-points, spin-polarised, light settings): 2.5 min on 4 vCPUs (Intel Xeon)"}, {"method": "PBE", "program": "VASP 6.6.1", "qualified_as": {"net spin moment": "in its own antiferromagnetic order"}, "values": {"magnetic order": "antiferromagnetic", "net spin moment": 0.0, "spin moment of Fe": 3.31}}, {"method": "PBE", "program": "our DFT code", "qualified_as": {"net spin moment": "in its own antiferromagnetic order"}, "values": {"magnetic order": "antiferromagnetic", "net spin moment": 0.0, "spin moment of Fe": 3.3}, "vCPU_hours": 3.0, "longest_run": "Our DFT code, PBE relaxation (28 atoms, 72 k-points, spin-polarised, 6 steps): 2.5 min on 16 vCPUs (Intel Xeon)"}, {"method": "PBEsol", "program": "our DFT code", "qualified_as": {"net spin moment": "in its own antiferromagnetic order"}, "values": {"magnetic order": "antiferromagnetic", "net spin moment": 0.0, "spin moment of Fe": 3.25}, "vCPU_hours": 3.2, "longest_run": "Our DFT code, PBEsol single point with band energies (28 atoms, 140 k-points, bands at 108 k-points, spin-polarised): 2.6 min on 16 vCPUs (Intel Xeon)"}, {"method": "PBEsol", "program": "VASP 6.6.1", "qualified_as": {"net spin moment": "in its own antiferromagnetic order"}, "values": {"magnetic order": "antiferromagnetic", "net spin moment": 0.0, "spin moment of Fe": 3.26}}, {"method": "revPBE", "program": "our DFT code", "qualified_as": {"net spin moment": "in its own antiferromagnetic order"}, "values": {"magnetic order": "antiferromagnetic", "net spin moment": 0.0, "spin moment of Fe": 3.34}, "vCPU_hours": 1.8, "longest_run": "Our DFT code, revPBE single point (28 atoms, 40 k-points, spin-polarised, light settings): 74 s on 4 vCPUs (Intel Xeon)"}, {"method": "RPBE", "program": "our DFT code", "qualified_as": {"net spin moment": "in its own antiferromagnetic order"}, "values": {"magnetic order": "antiferromagnetic", "net spin moment": 0.0, "spin moment of Fe": 3.35}, "vCPU_hours": 2.3, "longest_run": "Our DFT code, RPBE relaxation (28 atoms, 90 k-points, spin-polarised, 9 steps): 2.5 min on 16 vCPUs (Intel Xeon)"}], "GGAs with dispersion forces": [{"method": "BEEF-vdW", "program": "VASP 6.6.1", "qualified_as": {"net spin moment": "in its own antiferromagnetic order"}, "values": {"magnetic order": "antiferromagnetic", "net spin moment": 0.0, "spin moment of Fe": 3.36}}, {"method": "optB86b-vdW", "program": "VASP 6.6.1", "qualified_as": {"net spin moment": "in its own antiferromagnetic order"}, "values": {"magnetic order": "antiferromagnetic", "net spin moment": 0.0, "spin moment of Fe": 3.29}}, {"method": "optB88-vdW", "program": "VASP 6.6.1", "qualified_as": {"net spin moment": "in its own antiferromagnetic order"}, "values": {"magnetic order": "antiferromagnetic", "net spin moment": 0.0, "spin moment of Fe": 3.29}}, {"method": "PBE+D3", "program": "our DFT code", "qualified_as": {"net spin moment": "in its own antiferromagnetic order"}, "caution": "Some of these results are doubtful; see the notes after them.", "values": {"magnetic order": "antiferromagnetic", "net spin moment": 0.0, "spin moment of Fe": 3.29}, "vCPU_hours": 4.8, "longest_run": "Our DFT code, PBE+D3 relaxation (28 atoms, 90 k-points, spin-polarised, 21 steps): 6.9 min on 16 vCPUs (Intel Xeon)"}, {"method": "rev-vdW-DF2", "program": "VASP 6.6.1", "qualified_as": {"net spin moment": "in its own antiferromagnetic order"}, "values": {"magnetic order": "antiferromagnetic", "net spin moment": 0.0, "spin moment of Fe": 3.29}}, {"method": "revPBE+D3", "program": "our DFT code", "qualified_as": {"net spin moment": "in its own antiferromagnetic order"}, "caution": "Some of these results are doubtful; see the notes after them.", "values": {"magnetic order": "antiferromagnetic", "net spin moment": 0.0, "spin moment of Fe": 3.3}, "vCPU_hours": 4.5, "longest_run": "Our DFT code, revPBE+D3 relaxation (28 atoms, 90 k-points, spin-polarised, 22 steps): 7.6 min on 16 vCPUs (Intel Xeon)"}, {"method": "rVV10", "program": "VASP 6.6.1", "qualified_as": {"net spin moment": "in its own antiferromagnetic order"}, "values": {"magnetic order": "antiferromagnetic", "net spin moment": 0.0, "spin moment of Fe": 3.28}}, {"method": "vdW-DF-cx", "program": "VASP 6.6.1", "qualified_as": {"net spin moment": "in its own antiferromagnetic order"}, "values": {"magnetic order": "antiferromagnetic", "net spin moment": 0.0, "spin moment of Fe": 3.29}}, {"method": "vdW-DF2", "program": "VASP 6.6.1", "qualified_as": {"net spin moment": "in its own antiferromagnetic order"}, "values": {"magnetic order": "antiferromagnetic", "net spin moment": 0.0, "spin moment of Fe": 3.31}}, {"method": "vdW-DF3-opt2", "program": "VASP 6.6.1", "qualified_as": {"net spin moment": "in its own antiferromagnetic order"}, "values": {"magnetic order": "antiferromagnetic", "net spin moment": 0.0, "spin moment of Fe": 3.28}}], "meta-GGAs": [{"method": "LAK", "program": "VASP 6.6.1", "qualified_as": {"net spin moment": "in its own antiferromagnetic order"}, "values": {"magnetic order": "antiferromagnetic", "net spin moment": 0.0, "spin moment of Fe": 3.44}}, {"method": "MS2", "program": "VASP 6.6.1", "qualified_as": {"net spin moment": "in its own antiferromagnetic order"}, "values": {"magnetic order": "antiferromagnetic", "net spin moment": 0.0, "spin moment of Fe": 3.34}}, {"method": "r²SCAN", "program": "our DFT code", "qualified_as": {"net spin moment": "in its own antiferromagnetic order"}, "values": {"magnetic order": "antiferromagnetic", "net spin moment": 0.0, "spin moment of Fe": 3.4}, "vCPU_hours": 2.3, "longest_run": "Our DFT code, r²SCAN single point with band energies (28 atoms, 140 k-points, bands at 74 k-points, spin-polarised): 88 s on 16 vCPUs (AMD EPYC)"}, {"method": "r²SCAN", "program": "VASP 6.6.1", "qualified_as": {"net spin moment": "in its own antiferromagnetic order"}, "values": {"magnetic order": "antiferromagnetic", "net spin moment": 0.0, "spin moment of Fe": 3.4}}, {"method": "r²SCAN", "program": "ABINIT 10.8.3", "qualified_as": {"net spin moment": "in its own antiferromagnetic order"}, "values": {"magnetic order": "antiferromagnetic", "net spin moment": 0.0, "spin moment of Fe": 3.39}}, {"method": "r²SCAN+D3", "program": "our DFT code", "qualified_as": {"net spin moment": "in its own antiferromagnetic order"}, "caution": "Some of these results are doubtful; see the notes after them.", "values": {"magnetic order": "antiferromagnetic", "net spin moment": 0.0, "spin moment of Fe": 3.39}, "vCPU_hours": 4.1, "longest_run": "Our DFT code, r²SCAN+D3 relaxation (28 atoms, 36 k-points, spin-polarised, 23 steps): 6.1 min on 16 vCPUs (AMD EPYC)"}, {"method": "r²SCAN+D4", "program": "our DFT code", "qualified_as": {"net spin moment": "in its own antiferromagnetic order"}, "values": {"magnetic order": "antiferromagnetic", "net spin moment": 0.0, "spin moment of Fe": 3.39}, "vCPU_hours": 3.6, "longest_run": "Our DFT code, r²SCAN+D4 relaxation (28 atoms, 36 k-points, spin-polarised, 9 steps): 2.7 min on 16 vCPUs (Intel Xeon)"}, {"method": "r²SCAN+rVV10", "program": "our DFT code", "qualified_as": {"net spin moment": "in its own antiferromagnetic order"}, "values": {"magnetic order": "antiferromagnetic", "net spin moment": 0.0, "spin moment of Fe": 3.38}, "vCPU_hours": 3.8, "longest_run": "Our DFT code, r²SCAN+rVV10 single point with band energies (28 atoms, 140 k-points, bands at 73 k-points, spin-polarised): 3.3 min on 16 vCPUs (Intel Xeon)"}], "functionals with a Hubbard U": [{"method": "PBE+U", "program": "our DFT code", "qualified_as": {"net spin moment": "in its own antiferromagnetic order"}, "values": {"magnetic order": "antiferromagnetic", "net spin moment": 0.0, "spin moment of Fe": 3.43}, "vCPU_hours": 3.0, "longest_run": "Our DFT code, PBE+U relaxation (28 atoms, 36 k-points, spin-polarised, 9 steps): 2.8 min on 16 vCPUs (Intel Xeon)"}, {"method": "r²SCAN+U", "program": "our DFT code", "qualified_as": {"net spin moment": "in its own antiferromagnetic order"}, "values": {"magnetic order": "antiferromagnetic", "net spin moment": 0.0, "spin moment of Fe": 3.46}, "vCPU_hours": 3.5, "longest_run": "Our DFT code, r²SCAN+U relaxation (28 atoms, 36 k-points, spin-polarised, 8 steps): 2.6 min on 16 vCPUs (Intel Xeon)"}, {"method": "PBEsol with its own U and V", "program": "our DFT code", "structure_from": "r²SCAN+U", "calculation": "linear response for U and V", "magnetic_order_of_its_ground_state": "antiferromagnetic", "values": {"spin moment of Fe": 3.44}, "vCPU_hours": 2.4, "longest_run": "Our DFT code, PBEsol+U+V self-consistent Hubbard parameters by DFPT with ground states and bands (28 atoms, 8 k-points, 8-point q-mesh, spin-polarised): 8.9 min on 16 vCPUs (AMD EPYC)"}, {"method": "r²SCAN with its own U and V", "program": "our DFT code", "structure_from": "r²SCAN+U", "calculation": "linear response for U and V in r²SCAN", "magnetic_order_of_its_ground_state": "antiferromagnetic", "values": {"spin moment of Fe": 3.49}, "vCPU_hours": 98, "longest_run": "Our DFT code, r²SCAN+U+V self-consistent Hubbard parameters by finite-difference linear response in the cell and a supercell, with ground states and bands (224 atoms, 2 k-points, spin-polarised): 98 min on 60 vCPUs (AMD EPYC)"}], "hybrid functionals": [{"method": "B3LYP", "program": "our DFT code", "qualified_as": {"net spin moment": "in its own antiferromagnetic order"}, "values": {"magnetic order": "antiferromagnetic", "net spin moment": 0.0, "spin moment of Fe": 3.44}, "vCPU_hours": 15, "longest_run": "Our DFT code, B3LYP relaxation (28 atoms, 16 k-points, spin-polarised, 5 steps): 18 min on 16 vCPUs (Intel Xeon)"}, {"method": "HSE06", "program": "our DFT code", "qualified_as": {"net spin moment": "in its own antiferromagnetic order"}, "values": {"magnetic order": "antiferromagnetic", "net spin moment": 0.0, "spin moment of Fe": 3.46}, "vCPU_hours": 13, "longest_run": "Our DFT code, HSE06 relaxation (28 atoms, 16 k-points, spin-polarised, 5 steps): 12 min on 16 vCPUs (AMD EPYC)"}, {"method": "HSE06+D3", "program": "our DFT code", "qualified_as": {"net spin moment": "in its own antiferromagnetic order"}, "caution": "Some of these results are doubtful; see the notes after them.", "values": {"magnetic order": "antiferromagnetic", "net spin moment": 0.0, "spin moment of Fe": 3.44}, "vCPU_hours": 17, "longest_run": "Our DFT code, HSE06+D3 relaxation (28 atoms, 16 k-points, spin-polarised, 5 steps): 15 min on 16 vCPUs (AMD EPYC)"}, {"method": "HSEsol", "program": "our DFT code", "qualified_as": {"net spin moment": "in its own antiferromagnetic order"}, "values": {"magnetic order": "antiferromagnetic", "net spin moment": 0.0, "spin moment of Fe": 3.43}, "vCPU_hours": 21, "longest_run": "Our DFT code, HSEsol relaxation (28 atoms, 16 k-points, spin-polarised, 5 steps): 34 min on 16 vCPUs (Intel Xeon)"}, {"method": "PBE0", "program": "our DFT code", "qualified_as": {"net spin moment": "in its own antiferromagnetic order"}, "values": {"magnetic order": "antiferromagnetic", "net spin moment": 0.0, "spin moment of Fe": 3.46}, "vCPU_hours": 17, "longest_run": "Our DFT code, PBE0 relaxation (28 atoms, 16 k-points, spin-polarised, 5 steps): 18 min on 16 vCPUs (Intel Xeon)"}, {"method": "r²SCAN0", "program": "our DFT code", "qualified_as": {"net spin moment": "in its own antiferromagnetic order"}, "values": {"magnetic order": "antiferromagnetic", "net spin moment": 0.0, "spin moment of Fe": 3.49}, "vCPU_hours": 16, "longest_run": "Our DFT code, r²SCAN0 relaxation (28 atoms, 16 k-points, spin-polarised, 6 steps): 15 min on 16 vCPUs (AMD EPYC)"}, {"method": "r²SCANh", "program": "our DFT code", "qualified_as": {"net spin moment": "in its own antiferromagnetic order"}, "values": {"magnetic order": "antiferromagnetic", "net spin moment": 0.0, "spin moment of Fe": 3.44}, "vCPU_hours": 12, "longest_run": "Our DFT code, r²SCANh relaxation (28 atoms, 16 k-points, spin-polarised, 5 steps): 12 min on 16 vCPUs (Intel Xeon)"}]}, "without_a_value": [{"methods": ["SCAN in VASP"], "why": "Our set-up doesn't run it."}, {"methods": ["revTPSS in VASP"], "why": "Our set-up doesn't run it."}, {"methods": ["r²SCAN-L in VASP"], "why": "Our set-up doesn't run it."}, {"methods": ["OFR2 in VASP"], "why": "Our set-up doesn't run it."}], "notes_on_the_results": {"notes_on_several_methods": [{"methods": ["PBE+D3", "revPBE+D3", "r²SCAN+D3", "HSE06+D3"], "note": "D3's coefficients change steeply with this crystal's size, which may have given it a false cell, energy, modulus or magnetic order."}]}}